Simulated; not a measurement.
{"formula": "Sr(N3)2", "space_group": "Fddd", "property": "relaxed structure and ground state", "method": {"name": "RPBE", "program": "dft", "in_general": "The crystal is relaxed with density functional theory in a plane-wave PAW code, using RPBE, a GGA functional, with spin. DFT starts from a learned potential's guess (PET-MAD or PET-OMat) where that lies near the starting structure, and from the starting structure too where the guess goes far. A few collinear magnetic orders are tried wherever a moment survives, and the relaxation keeps the starting symmetry unless such an order lowers it. All this is at 0 K, for perfectly ordered crystals, without zero-point energy, spin–orbit coupling, a Hubbard U or long-range dispersion forces."}, "structure": {"origin_choice": 2, "cell": {"a": 6.253, "b": 11.849, "c": 12.629}, "sites": [["Sr", "8a", 0.125, 0.125, 0.125], ["N", "16g", 0.125, 0.125, 0.4979], ["N", "32h", 0.0261, 0.3146, 1.0013]], "relaxed_in": "RPBE", "starting_structure": "a measured one from the Crystallography Open Database", "before_relaxation": {"space_group": "Fddd", "origin_choice": 2, "cell": {"a": 6.12, "b": 11.546, "c": 11.826}, "sites": [["Sr", "8a", 0.125, 0.125, 0.125], ["N", "16g", 0.125, 0.125, 0.4996], ["N", "32h", 0.0222, 0.3099, 0.9991]]}}, "values": {"volume_Å3_per_atom": 16.71, "density_g_per_cm3": 2.44, "formation_energy_eV_per_atom": -0.031, "band_gap_eV": 3.72, "least_direct_gap_eV": 3.72, "magnetic_order": "none"}, "measured": ["Measured at an unlisted temperature: a = 6.120 Å, b = 11.546 Å and c = 11.826 Å (Reckeweg and Simon, Zeitschrift für Naturforschung B 58, 1097, 2003; COD 7222771). The relaxed volume is 12.0% larger. In the measured cell, the relaxed fractional coordinates put every atom within 0.07 Å of its measured place."], "notes_on_the_results": {"notes": ["Relaxed Sr(N₃)₂: space group Fddd, 14 atoms in the primitive cell, 16.71 Å³ per atom, 2.44 g/cm³", "Neighbours: Sr has 8 N at 2.80 Å [4 more N at 3.51 Å]. N1 has 2 N at 1.19 Å (179° apart). N2 has 1 N at 1.19 Å and 2 Sr at 2.80 Å.", "Formation energy: −0.031 eV per atom, from fcc Sr (space group Fm-3m, ferromagnetic in RPBE, unlike the real metal) and N₂ molecules.", "Magnetism: no moments survive from a start with parallel spins.", "Band gap (RPBE): 3.72 eV, direct, at Γ."]}, "run_times": {"this_calculation": ["RPBE single point, 2 runs (14 atoms): 7 s (45 k-points, spin-polarised) and 17 s (192 k-points) on 4 vCPUs (AMD EPYC).", "RPBE relaxation, 2 runs (14 atoms, 45 k-points): 7 s (7 steps) and 11 s (2 steps) on 4 vCPUs (AMD EPYC).", "RPBE single point with band energies, 2 runs (14 atoms, 45 k-points): 7 s (bands at 59 k-points) and 9 s (bands at 19 k-points) on 4 vCPUs (AMD EPYC).", "Together these used 3.9 vCPU-minutes."]}}